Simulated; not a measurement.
{"formula": "ScTi2Ga2", "space_group": "P4/mbm", "property": "magnetic ordering temperature, exchange couplings and magnons", "method": {"name": "r²SCAN linear response, with a classical Monte Carlo", "program": "The DFT code and UppASD 6.0.2"}, "notes": ["The spins are turned slightly, with all the electrons free to relax, and the energy is mapped on E = −Σ J e·e over pairs of unit vectors, so a positive J favours parallel spins.", "The response is on a k-mesh of 250 points, with 212 empty bands and a smearing of 0.1 eV.", "The model leaves out anisotropy, which can hold a collinear order against a small gain.", "The Curie–Weiss temperature is much rougher than an ordering temperature, and can have the wrong sign where couplings compete.", "A coupling's neighbours are the number of such pairs that an atom of its first site has, on average.", "The remaining notes are on the crystal's structure and ground state.", "r²SCAN can give a metal moments that are too large, or that the real one lacks, and can choose the wrong order."], "caution": "Some of these results are doubtful; see the notes after them.", "structure": {"cell": {"a": 7.236, "c": 3.391}, "sites": [["Sc", "2a", 0, 0, 0], ["Ti", "4h", 0.1738, 0.6738, 0.5], ["Ga", "4g", 0.3744, 0.8744, 0]], "relaxed_in": "r²SCAN", "starting_structure": "a calculated one from the Alexandria database"}, "values": {"neel_temperature_K": null, "mean_field_temperature_K": null, "curie_weiss_temperature_K": 963, "model_keeps_the_order": false, "magnon_bandwidth_meV": null, "mean_spins_with_what_they_induce_μB": {"Ti": 2.74}, "chief_couplings": [{"pair": "Ti–Ti", "distance_Å": 3.39, "neighbours": 2, "spins": "opposed", "J_meV": 5.5}, {"pair": "Ti–Ti", "distance_Å": 3.56, "neighbours": 1, "spins": "parallel", "J_meV": 23.1}, {"pair": "Ti–Ti", "distance_Å": 3.78, "neighbours": 4, "spins": "opposed", "J_meV": -17.1}, {"pair": "Ti–Ti", "distance_Å": 4.92, "neighbours": 2, "spins": "opposed", "J_meV": 9.1}, {"pair": "Ti–Ti", "distance_Å": 5.08, "neighbours": 8, "spins": "parallel", "J_meV": 12.9}, {"pair": "Ti–Ti", "distance_Å": 6.68, "neighbours": 1, "spins": "parallel", "J_meV": 32.8}, {"pair": "Ti–Ti", "distance_Å": 7.49, "neighbours": 2, "spins": "opposed", "J_meV": 29.6}, {"pair": "Ti–Ti", "distance_Å": 9.52, "neighbours": 2, "spins": "parallel", "J_meV": 15.9}]}, "ground_state": {"method": "r²SCAN", "program": "dft", "energy_above_hull_meV_per_atom": 94, "magnetic_order": "antiferromagnetic"}, "notes_on_the_results": {"notes": ["With all its spins parallel, the crystal lies 39 meV per spin above this order in r²SCAN, which is far more than in the model. So its spins don't follow the model, and none of these values can be relied on.", "In this calculation it is a metal.", "All of one atom's couplings add up to: Ti +138 meV. In such a sum each counts as positive where it favours this order. The model fades them out between 7 and 14 Å, and each sum is of the faded ones, though the chief couplings are given whole. In the model, parallel spins lie 56 meV per spin below this order, with the structure held.", "Cooled in UppASD, the model ends in another collinear order, 56 meV per spin below this order. That gain is 44.6% of the cooled state's energy. In that state the Ti–Ti pairs at 3.78 Å that are opposed in this order have a mean cosine of +1.00, and the Ti–Ti pairs at 7.49 Å that are opposed in this order have a mean cosine of +1.00.", "In a classical Monte Carlo (UppASD) the cooled state orders at 777 K, against 963 K in mean field. Since that state isn't the collinear order that was calculated, neither of its temperatures is given as a value. Couplings from small turns may not hold so far from the calculated order, so they suggest only that turning some spins would lower it."]}, "run_times": {"this_property": ["r²SCAN single point (20 atoms, 48 k-points, spin-polarised, light settings): 50 s on 4 vCPUs (Intel Xeon).", "r²SCAN single point with exchange couplings (20 atoms, 250 k-points, spin-polarised): 53 min on 16 vCPUs (AMD EPYC).", "UppASD, classical Heisenberg Monte Carlo temperature scan with the model's ground state (8 spins and 980 couplings per cell, supercells of some thousands of spins): 38 s on 16 vCPUs (Intel Xeon).", "Together these used 14 vCPU-hours."]}}